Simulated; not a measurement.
{"film": "amorphous InGaZnO₄ of low density (5.53 g/cm³)", "defect": "one added H", "method": "Plane-wave PAW DFT in VASP 6.6.1, with the potentials In_d, Ga_d_GW, Zn, O and H, at 450 eV, in a periodic amorphous cell of about 72 metal atoms, made self-consistent at the one k-point (¼, ¼, ¼). Each run begins with a rough one in PBEsol, which in a charged cell gives a BRMIX warning, as it starts from neutral atoms. Every run is a single point at a structure that r²SCAN relaxed in our DFT code, in a cell that a learned potential had quenched. A defect's structure is a minimum from a search about one site. It needn't be the lowest there, nor its charge the stable one. The cell has one defect for about 100 O, and a uniform background cancels any charge. Its O are matched to the perfect film's by the least movement, which also names any vacant site, and a distance from the defect is from the nearest of that site and its H. r²SCAN and LAK are meta-GGAs, and HSE06 is a screened hybrid. A shift is a core electron's binding energy, as XPS sees it, less its element's mean in the perfect cell. An initial-state shift has no hole, and is that of the depth of r²SCAN's 1s level, for the metals too. A shift with the hole comes from the cost in total energy of taking an electron from one atom's O 1s, In 3d, Ga 2p or Zn 2p shell and out of the cell, while the valence electrons relax, without spin, and the atoms and the other core electrons are held. That cost less the 1s level's depth is set against its mean over eight O, or two atoms of that metal, drawn at random from the perfect cell, and the difference is added to the initial-state shift. A defect's cell is aligned with the perfect one on the levels of the half of the atoms that lie furthest from the defect. The atoms described are any hydroxyl's O, the nearest metal to any H on metal and, where electrons are trapped, the nearby metal or pair of metals whose spheres gain most s electrons in r²SCAN. Beside an H, those must also match the metals that hold the electrons in our DFT code. If that leaves no O or no metal, the most changed one is added, which is that within 4 Å whose 1s level the defect moves most, up or down. In, Ga and Zn count as bonded to O within 2.65, 2.35 and 2.5 Å, and to H within 2.45, 2.2 and 2.25, and H to O within 1.3.", "film's_making": "The film is modelled by 8 cubic, periodic and stoichiometric cells of 168 atoms, with no surface and no hydrogen of their own. A learned potential cooled each from a melt, at 10 K/ps from 1,900 to 700 K, in a swollen box that it then released, which left it less dense, with wider voids. r²SCAN relaxed the cells to zero pressure, though a cube keeps a shear stress of about 1 GPa, and aged them: it put a vacancy (neutral, and +2) or a proton at each O, or a hydride beside each metal atom, relaxed, undid that and relaxed again, and kept any form that was over 0.04 eV lower with no O–O or metal–metal bond. A wider search can still find lower ones. A sputtered or ALD film isn't made so, and its structure may differ.", "known_errors": "An initial-state shift can have the wrong sign beside a defect: in our first 450 or so defects, r²SCAN's hole added 0.4 to 1.0 eV at a hydroxyl, and took 0.3 to 1.0 eV from a metal with trapped electrons, 0.2 ± 0.1 from a hydride's metal and 0.1 ± 0.2 from an O beside a vacancy. Beside a charged defect that was alone, with no free carriers, the shifts would be roughly 0.2 eV higher for each positive charge and lower for each negative one, which can be 100% of them, and that isn't added. The few drawn atoms leave the zero of the shifts with a hole unsure by about 0.04 eV, or 8% of a shift of 0.5 eV. In five defects' cells, a cutoff of 600 eV or four k-points moved r²SCAN's shifts by at most 0.01 eV, or 2% of their mean size. Between gases, such shifts were within about 5% of those of PySCF with all electrons, though each metal had only two or three gases. No larger cell was tried, and no second code has repeated a film.", "lab_check": "Against hydroxyls' measured O 1s shifts in eight crystalline hydroxides and oxyhydroxides, r²SCAN's were 14% (0.16 eV) off on average, mostly too small, which passes our bar of 25%. LAK's and HSE06's were 12% off. In amorphous InGaZnO₄, ZnGa₂O₄ and ZnAl₂O₄, seven separations of O 1s from a metal's line, less the same in that metal's own oxide, were 92% (0.23 eV) off in r²SCAN, which misses that bar, though the sources themselves scatter by 0.1 to 0.3 eV. The shifts of metal–metal bonds in GaSe and InSe had the right sign and were 33% too small, but are too few for a test. No shift at a vacancy or a hydride was checked.", "series": "XPS shifts: added H atoms in amorphous InGaZnO₄ of low density (5.53 g/cm³)", "cell": {"name": "cell 3, site 93", "atoms_with_no_defect": "In24 Ga24 Zn24 O96", "side_Å": 13.13, "film's_density_g/cm³": 5.53}, "charge": "−1", "hydrogen_is": "a hydroxyl", "atoms_within_4_Å_of_the_defect_or_described_below,_by_their_numbers_in_this_cell,_xyz_in_Å": "H 168: 0.00 0.00 0.00; O 93: -0.30 -0.80 0.52; O 156: 0.59 0.90 -1.17; Zn 62: -1.41 -1.84 -0.73; Zn 50: 1.16 -1.97 0.91; Zn 59: 2.38 -0.09 -1.23; O 114: 2.94 -0.97 0.43; O 136: -3.06 -0.60 -0.40; O 139: -1.41 -1.16 -2.68; In 7: 0.26 0.22 -3.22; Ga 33: 0.80 2.70 -1.64; In 0: -2.89 -0.25 1.64; O 163: 1.76 -1.32 -2.67; O 154: -1.58 0.15 3.14; In 21: -2.75 0.45 -2.25; O 132: 0.09 -2.70 2.69; In 20: -1.00 -4.39 -0.70", "about_this_form": ["In r²SCAN this form's highest filled level lies over the conduction edge or within 0.3 eV of it, so in a larger cell the band may take its electrons.", "Its H is bonded as at charge +1, and metals nearby trap the two further electrons. Except in Ga-rich films with no In, such forms nearly always lie over their site's form at +1 in HSE06, even with the Fermi level at the conduction edge.", "The film doesn't go back once this defect is undone, so its changes include a lasting rearrangement."], "atoms": [{"line": "O 1s of atom 93", "is": "a hydroxyl's O", "neighbours_(and_how_many_O_each_metal_has)": "Zn at 1.91 Å (4 O), Zn at 1.97 Å (3 O); H at 1.002 Å", "from_the_defect_Å": 1.0, "in_the_perfect_film": "Zn at 1.84 Å (4 O), Zn at 1.87 Å (4 O), In at 2.11 Å (5 O)", "moved_from_there_Å": 1.98, "initial-state_shift_in_r²SCAN_eV": 0.1, "of_which_the_change_from_the_perfect_film_eV": 0.41, "shift_with_the_hole_eV": {"r²SCAN": 0.43, "LAK": 0.47, "HSE06": 0.37}}, {"line": "In 3d of atom 20", "is": "a metal with a share of the trapped electrons", "neighbours": "O at 2.10, 2.20, 2.20 and 2.41 Å; nearest metal Zn at 2.58 Å", "from_the_defect_Å": 4.55, "in_the_perfect_film": "O at 2.05, 2.11, 2.14, 2.19 and 2.22 Å; nearest metal In at 3.17 Å", "moved_from_there_Å": 0.21, "s_electrons_gained_in_r²SCAN": 0.15, "initial-state_shift_in_r²SCAN_eV": -0.05, "of_which_the_change_from_the_perfect_film_eV": 0.16, "shift_with_the_hole_eV": {"r²SCAN": -0.65, "LAK": -0.69, "HSE06": -0.73}}, {"line": "Zn 2p of atom 62", "is": "a metal with a share of the trapped electrons", "neighbours": "O at 1.97, 2.06 and 2.09 Å; nearest metal In at 2.58 Å", "from_the_defect_Å": 2.43, "in_the_perfect_film": "O at 1.84, 1.94, 2.10 and 2.12 Å; nearest metal In at 2.85 Å", "moved_from_there_Å": 1.01, "s_electrons_gained_in_r²SCAN": 0.07, "initial-state_shift_in_r²SCAN_eV": 0.58, "of_which_the_change_from_the_perfect_film_eV": 0.35, "shift_with_the_hole_eV": {"r²SCAN": -0.15, "LAK": -0.2, "HSE06": -0.23}}], "other_atoms_within_4_Å": {"columns": "the atom (and its neighbours), its distance from the defect in Å, its initial-state shift in r²SCAN, and the change in that from the perfect film, in eV", "rows": ["O 156 (InGaZn, was InGaZn2) 1.59 -0.17 -0.57", "Zn 50 (4 O) 2.46 0.36 0.37", "Zn 59 (4 O) 2.68 0.04 -0.22", "O 114 (GaZn3) 3.12 0.16 -0.33", "O 136 (In3Zn) 3.14 0.28 0.04", "O 139 (In3Zn) 3.24 0.36 0.09", "In 7 (6 O) 3.24 -0.07 -0.07", "Ga 33 (4 O) 3.26 -0.16 -0.30", "In 0 (4 O) 3.34 0.29 0.09", "O 163 (InGaZn, was InGaZn2) 3.46 -0.10 -0.36", "O 154 (InZn2) 3.52 -0.33 -0.20", "In 21 (5 O) 3.59 0.18 -0.03", "O 132 (InGaZn2) 3.81 -0.21 -0.22"]}, "initial-state_shifts_in_r²SCAN_of_the_cell's_95_O_other_than_a_hydroxyl's": {"mean_change_from_the_perfect_film_of_the_7_within_4_Å_eV": -0.22, "greatest_eV": {"here": 0.8, "at_the_same_sites_in_the_perfect_film": 0.8}, "number_over_+0.8_eV": {"here": 0, "at_the_same_sites_in_the_perfect_film": 1}}, "rough_addition_to_the_shifts_beside_the_defect_if_it_were_alone,_with_no_background_or_free_carriers,_as_a_point_charge_in_the_film's_calculated_static_permittivity_eV": -0.24, "mean_seconds_for_one_hole_on_16_vCPUs,_with_the_last_two_starting_from_r²SCAN's_orbitals": {"the start in PBEsol": 260, "r²SCAN": 427, "LAK": 451, "HSE06": 2608}, "run_times": ["r²SCAN ground state, with core levels and field gradients, in VASP, 2 runs (168 to 169 atoms): 716 to 896 s each on 16 vCPUs (AMD EPYC).", "single points with a core hole in r²SCAN, then LAK, then HSE06, in VASP, 3 runs (169 atoms): 3,000 to 4,406 s each on 16 vCPUs (AMD EPYC).", "LAK ground state, with core levels and field gradients, in VASP (169 atoms): 801 s on 16 vCPUs (Intel Xeon).", "HSE06 ground state, with core levels and field gradients, in VASP (169 atoms): 3,638 s on 16 vCPUs (AMD EPYC)."]}